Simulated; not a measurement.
{"step": "CI* → C* + I*", "face": "Ru(0001)", "about": "Part of a network of reactions for the thermal atomic layer deposition of Ru on itself. The slab was cut from the crystal at rev-vdW-DF2's lattice (a = 2.711, c = 4.276 Å), and is 6.4 Å thick, with its lowest 50% of atoms held. In rev-vdW-DF2's tests of this slab with Cl, CO and an adatom, a finer k-mesh than the energies' moved an energy of adsorption by up to 0.01 eV (0.5%), a wider cell (where the site was the same) by 0.01 eV (0.6%), and more held layers by 0.07 eV (3.3%), where the percentages are of those energies' mean size.", "method": "Plane-wave PAW DFT in our DFT code. rev-vdW-DF2 made the structures and vibrations, from starts that learned potentials proposed, and r²SCAN+rVV10, optB88-vdW and RPBE are single points on those structures. optB88-vdW is close kin to rev-vdW-DF2, so their agreement shows little, and RPBE has no dispersion, so it binds large fragments too weakly. A star marks what is adsorbed. Each fragment is alone in its cell on a clean face, where a film that grows is crowded and rough. Energies are electronic, with no zero-point energy unless they say so. The slab is Ru64, with its lowest 32 atoms held, in a cell of 1.02 nm² by 22.5 Å, with a dipole correction. Its k-mesh is 2×2 shifted for structures and 3×3 shifted for energies, which are extrapolated from a Gaussian smearing of 0.2 eV. Each energy had a search for lower electronic states. rev-vdW-DF2's also tested for a magnet, and the other methods have spin only where it found one. Wavenumbers are with the slab held still, so by the reduced mass the stretch of a bond to one of its atoms is too low, by up to about half where that atom is much the lighter. Reactants and products are each at their lowest found, and apart, from runs that aren't among those timed here. Atoms count as bonded within 1.22 times the sum of their covalent radii plus 0.1 Å, and hollows of different stacking aren't told apart.", "search": "The learned potential PET-MAD began 18 scans and 40 guesses with the bonds half made, and refined the lowest, which it also tried at 24 other places. Another learned potential climbed from 32 copies of the lowest tops. DFT tried 3 of the lowest paths, and a lower one may exist. Moves between sites and conformers are taken to be faster than the step. One calculator jumped between all these structures, which is the likely cause of any warning on its trajectory's energy.", "known_errors": ["Against 15 barriers of small molecules on Ru, Rh, Ir and NiAl, derived from measurements (three are those of functionals that match molecular beams, one of them RPBE), the mean absolute error was 0.41 eV (46% of the mean size) in rev-vdW-DF2, 0.50 (55%) in r²SCAN+rVV10, 0.35 (39%) in optB88-vdW and 0.16 (18%) in RPBE. On average rev-vdW-DF2 put the 7 from the gas 0.56 eV (77%) too low, the 5 splittings on the surface 0.29 eV (31%) too low and the 3 recombinations 0.28 eV (22%) too high. In rev-vdW-DF2, 29 differences between them of over 0.2 eV (0.87 on average) were 58% off, and 86% had the right sign. So rev-vdW-DF2 missed our pass mark (0.2 eV and 25%, with differences under 50% off and 85% right in sign). RPBE met it. Trends between faces are barely tested. No measured case had a halogen, a precursor or a large ligand, or was on Mo or a silicide.", "A random 162 steps were searched again on PET-MAD alone, about three times as hard and from another seed. In rev-vdW-DF2 its top was over 0.1 eV lower (about 14% of a typical barrier) in 24, and that much higher in 11. Only 10 of the lower ones were converged saddles that lead to the products, and those were at most 0.5 eV lower.", "As a test of the program alone, VASP made r²SCAN+rVV10 single points on the same structures for 1099 steps of smaller fragments without spin. Its barriers differed from our DFT code's by a mean 0.004 eV (0.6% of their mean size), and by at most 0.03."], "outcome": "In DFT a rough band between a minimum of the reactants and one of the products showed no saddle above both, so the top is the highest minimum on it.", "top_above_the_reactants_eV": {"rev-vdW-DF2": 0.0, "r²SCAN+rVV10": 0.0, "optB88-vdW": 0.0, "RPBE": 0.0, "range": "0.00 eV, of values near zero (0.00 eV without RPBE)"}, "reaction_energy_eV": {"rev-vdW-DF2": -1.91, "r²SCAN+rVV10": -2.15, "optB88-vdW": -1.81, "RPBE": -1.66, "range": "0.49 eV, 26% of their mean size (0.34 eV without RPBE)", "signs": "agree"}, "rates": {"about": "By transition-state theory, at kT/h over the highest in free energy of the top and the two sides, with no tunnelling, diffusion or count of equivalent paths. Where two fragments meet, a constant is per site, and is to be multiplied by both coverages. The adsorbate's atoms vibrate harmonically on a rigid slab, with imaginary modes and those under 50 cm⁻¹ raised to that, which understates the entropy of what is loosely bound.", "°C": [200, 300, 400], "forward": {"rev-vdW-DF2_zero_point_change_to_the_top_eV": 0.0, "rev-vdW-DF2_prefactor_over_the_top_at_300_°C_per_s": "1.2e+13", "log10_rate_constant_per_s": {"rev-vdW-DF2": [13.0, 13.1, 13.1], "r²SCAN+rVV10": [13.0, 13.1, 13.1], "optB88-vdW": [13.0, 13.1, 13.1], "RPBE": [13.0, 13.0, 13.1], "range": [0.0, 0.1, 0.0], "range_without_RPBE": [0.0, 0.0, 0.0]}}, "backward": {"rev-vdW-DF2_zero_point_change_to_the_top_eV": 0.0, "rev-vdW-DF2_prefactor_over_the_top_at_300_°C_per_s": "2.4e+13", "log10_rate_constant_per_s": {"rev-vdW-DF2": [-7.1, -3.4, -0.9], "r²SCAN+rVV10": [-9.7, -5.6, -2.7], "optB88-vdW": [-6.0, -2.5, -0.1], "RPBE": [-4.4, -1.3, 1.0], "range": [5.3, 4.3, 3.7], "range_without_RPBE": [3.7, 3.1, 2.6]}}}, "in_rev-vdW-DF2": {"apart": {"CI*": "C to 3 Ru", "C*": "C to 3 Ru", "I*": "I to 3 Ru"}, "along_the_path": {"before": {"eV_against_the_top_on_the_structures_mesh": 0.0, "parting_C1–I2_Å": 2.13, "bonded": "C to 3 Ru"}, "top": {"eV_against_the_top_on_the_structures_mesh": 0.0, "parting_C1–I2_Å": 2.13, "bonded": "C to 3 Ru"}, "after": {"eV_against_the_top_on_the_structures_mesh": -1.7, "parting_C1–I2_Å": 3.65, "bonded": "C to 3 Ru; I to 3 Ru"}}, "at_the_top": {"bonds_to_the_slab_Å": {"C1–Ru(s)": [1.99, 2.0, 2.0]}, "own_bonds_Å": {"C1–I2": 2.13}, "bader_charge_e": -0.56, "bader_charges_e": {"C1": -0.7, "I2": 0.14}, "work_function_eV": {"clean": 5.3, "with_it": 5.16}, "d_band_centre_of_the_bonded_atoms_when_clean_eV": -1.46, "largest_move_of_a_slab_atom_Å": 0.13, "wavenumbers_cm-1": "16 22 121 461 465 642", "structure_Å": "C1 0.00 0.00 1.18; I2 0.09 -0.15 3.30; Ru(s) -1.44 -0.83 0.08; Ru(s) 1.44 -0.83 0.07; Ru(s) 0.00 1.67 0.09"}}, "notes": ["Another path has a saddle in rev-vdW-DF2, at +0.42 eV from this top."], "run_times": ["a search for a fragment's poses with the learned potential PET-MAD (66 atoms): 90 s on 16 vCPUs (AMD EPYC).", "a search for a step's saddles with the learned potential PET-MAD (66 atoms): 681 s on 16 vCPUs (AMD EPYC).", "rev-vdW-DF2 search for a saddle and its ends in our DFT code, with the learned potential PET-MAD choosing the steps, 2 runs (66 atoms): 549 to 1,112 s each on 16 vCPUs (AMD EPYC).", "rev-vdW-DF2 relaxation of a slab in our DFT code (64 atoms): 29 s on 16 vCPUs (AMD EPYC).", "rev-vdW-DF2 single point on a slab in our DFT code, with a search for lower electronic states, 3 runs (64 to 66 atoms): 16 to 310 s each on 16 vCPUs (AMD EPYC).", "r²SCAN+rVV10 single point on a slab in our DFT code, with a search for lower electronic states, 2 runs (64 to 66 atoms): 130 to 214 s each on 16 vCPUs (AMD EPYC, Intel Xeon).", "optB88-vdW single point on a slab in our DFT code, with a search for lower electronic states, 2 runs (64 to 66 atoms): 32 to 73 s each on 16 vCPUs (AMD EPYC, Intel Xeon).", "RPBE single point on a slab in our DFT code, with a search for lower electronic states, 2 runs (64 to 66 atoms): 24 to 34 s each on 16 vCPUs (AMD EPYC).", "searches for saddles and their ends with a learned potential, and not DFT (66 atoms): 6 s on one shared H100.", "rev-vdW-DF2 force constants of an adsorbate by finite differences in our DFT code (66 atoms): 310 s on 16 vCPUs (Intel Xeon)."]}